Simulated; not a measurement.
{"formula": "Sc3Ag3Sb4", "space_group": "I-43d", "property": "spin–orbit splittings at the band edges", "method": {"name": "r²SCAN with spin–orbit coupling", "program": "dft", "known_error": "In our tests on 11 semiconductors with no atom heavier than tellurium, r²SCAN's split-off energies were typically 5% under the measured ones (in Carrier and Wei, arXiv:cond-mat/0403409), while its gaps are usually too narrow, and its spin splittings have had only one test against measurement (Sakano et al., arXiv:1205.3005)."}, "notes": ["The bands, and so the gap, were made self-consistent with spin–orbit coupling, with no atom moved.", "Coordinates of k are in the reciprocal axes of the conventional cell."], "caution": "The crystal's structure or ground state is in some doubt; see the notes after the results.", "values": {"r²SCAN_gap_without_the_coupling_eV": 0.55, "r²SCAN_gap_with_the_coupling_eV": 0.5, "valence_top_at": "near k = (0.28, 0.26, 0.01)", "conduction_bottom_at": "Γ", "valence_spin_splitting_meV": 70, "conduction_spin_splitting_meV": 0}, "structure": {"cell": {"a": 9.662}, "sites": [["Sc", "12a", 0.375, 0, 0.25], ["Ag", "12b", 0.875, 0, 0.25], ["Sb", "16c", 0.0894, 0.0894, 0.0894]], "relaxed_in": "r²SCAN", "starting_structure": "a guess, made by putting other elements into a known structure and scaling its cell"}, "ground_state": {"method": "r²SCAN", "program": "dft", "energy_above_hull_meV_per_atom": 221, "magnetic_order": "none"}, "notes_on_the_results": {"notes": ["Without the coupling, neither edge is a threefold level that lies clear of the other bands, so no split-off energy is given.", "Spins at the valence edge: the band's two branches lie 70 meV apart. The edge is a valley away from the k-points at which time reversal makes them meet, so it has no linear coefficient. Of such points the band comes nearest to the edge at N, 192 meV lower, near which its branches part by 2αk, with α of 1.46 eV Å along [1 1 0] and next to nothing across it.", "Spins at the conduction edge: the band's two branches lie within 1 meV of each other. At Γ the level is fourfold, or nearly, so no one linear coefficient describes it. In the directions that were tried, a step of 0.004 Å⁻¹ parts the two levels nearest the gap as an α of up to 0.06 eV Å would, which doesn't count.", "The remaining notes are on the crystal's structure and ground state.", "Without spin–orbit coupling, a narrow gap in r²SCAN of a compound of Sb, Te, Hg or Tl can be too wide as well as too narrow."]}, "run_times": {"this_property": ["r²SCAN+SOC single point with band energies (20 atoms, 32 k-points, with a search for the band edges over many further k-points): 98 s on 16 vCPUs (Intel Xeon)."]}}